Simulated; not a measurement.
{"material": "amorphous ZrSiO₄", "defect": "interstitial H", "method": "These results are calculated by density functional theory, in the hybrid HSE06 unless a key names another functional. The film is modelled by 6 periodic cells, with no surface, which were chosen from 8 for a low energy, a wide gap and few dangling bonds. First the learned potential PET-MAD-S 1.6 quenched them from the melt at about 70 K/ps, with springs to keep hot anions from pairing. r²SCAN then aged each by keeping whichever of over 100 local disturbances lowered it, and r²SCAN+rVV10 relaxed it to zero stress. Plain r²SCAN then relaxed its atoms once more. Each site is a random hollow of a cell. The film only relaxes about the defect, and isn't melted or annealed with it, so an impurity that was there during growth may be bonded otherwise. The search can move the defect by a bond or more, and to another place at each charge. Our plane-wave PAW DFT code relaxed each charge at fixed volume and spin, first in r²SCAN (500 eV) from distorted starts and from the neighbouring charges' structures, and then in HSE06 (450 eV) from the best of those, at Γ. Spin–orbit coupling and zero-point motion are left out. Charged cells have Kumagai and Oba's correction, and vertical levels that of Gake et al., both in our own code, with the film's dielectric constants from perturbation theory in r²SCAN, at Γ in one to three of its cells.", "known_error": "In our tests, mostly on vacancies, H and main-group guests in oxides and nitrides, a site's thermodynamic level in HSE06 moved by 0.05 eV in VASP at the same structures (root mean square), by 0.2 in a cell four times as large, and by 0.2 with 60% more starts, which moved a mean of six sites by 0.1. Most hardly moved, and a few by 1 eV or more. Those starts moved HSE06's vertical levels by 0.4 eV, and formation energies in both HSE06 and r²SCAN by 0.2, apart from two sites in Si₃N₄. Where we compared them, HSE06's gaps of such cells lay from about 1.5 eV under measured ones (SiO₂ and AlN) to about 1 over (Nb₂O₅), so whether a level near an edge is in a real film's gap isn't settled.", "check_against_measurements": "In HSE06, eleven vertical levels in amorphous oxides were 0.9 eV from measured absorption, photoemission and detrapping energies (root mean square), which misses our bar of 0.6, though an absorption also has the attraction that these leave out. The error in a change was 1.2 eV, against 2.1 for predicting none. HSE06's thermodynamic levels in two silicate glasses failed against redox potentials in melts: under 80% of pairs were in order, and changes were worse than predicting none. A melt compensates each charge and these cells don't, and the errors follow the defect's charge, by about 1 eV for each unit.", "definitions": "A level is the Fermi level at which two relaxed charges are equal in energy, whatever barrier lies between them. A vertical level keeps the atoms of its first charge, and has no attraction between electron and hole. Each method's edges are its own highest filled and lowest empty levels of the same cell with nothing added. They can be tail states, and they and the film's own traps can lie on the miscoordinated atoms that a fast quench leaves. U is the level at which a charge gains an electron less that at which it loses one. It is given only at sites where every carrier is on or beside the defect, so its mean needn't be the difference of the mean levels. A carrier counts as spread if under about half of it lies in a sphere of 15 atoms' volume. So small a cell can't hold a shallow, hydrogen-like state. A state with no unpaired electron is spin-restricted. Each method has its own state of each charge, which is the lowest that it found, except that one with a spread carrier has to be 0.7 eV lower to count, and one with a carrier trapped elsewhere 0.5 eV. Charges that weren't tried can be lower, as the film itself can trap further carriers. A bond is any contact within 0.45 Å of the covalent radii's sum that no third atom bridges at over 80°. Formation energies have the Fermi level at the method's own valence edge, and exchange atoms with H₂ molecules. They leave out what the glass itself gained, where undoing the defect shows a gain. An atom's spin or share is that in its Voronoi cell.", "charges_tried": ["+1", "0", "−1"], "site": "1 of 6", "place_angstrom": [1.75, 1.01, 5.37], "the_host_cells_atoms_by_number_of_bonds_in_r2scan": {"O": {"2": 33, "3": 36, "4": 3}, "Si": {"4": 18}, "Zr": {"5": 2, "6": 8, "7": 8}}, "structure_before_relaxing_made_from_the_r2scan_host": {"lattice_angstrom": [[11.084, 0.265, -0.068], [0.266, 10.973, -0.042], [-0.077, -0.032, 11.637]], "positions_angstrom": {"O1": [9.82, 7.13, 3.69], "O2": [6.81, 10.39, -0.11], "O3": [0.65, 6.3, 7.88], "O4": [3.04, 5.74, 3.39], "O5": [5.1, 5.88, 1.93], "O6": [3.77, 9.4, 2.96], "O7": [9.84, 10.8, 1.28], "O8": [6.15, 8.23, 4.03], "O9": [10.54, 1.87, 10.4], "O10": [9.14, 4.56, 3.2], "O11": [3.61, 0.54, 6.44], "O12": [2.41, 5.33, 5.92], "O13": [9.44, 2.36, 5.81], "O14": [3.63, 9.75, 8.67], "O15": [0.62, 1.64, 1.38], "O16": [1.26, 1.11, 7.42], "O17": [5.19, 9.36, 6.3], "O18": [3.4, 1.99, 8.78], "O19": [8.19, 1.02, 10.53], "O20": [6.31, 7.93, 1.06], "O21": [9.7, 0.48, 8.25], "O22": [0.41, 2.14, 4.1], "O23": [9.75, 4.09, 0.67], "O24": [5.47, 8.5, 10.26], "O25": [9.22, 1.44, 3.34], "O26": [6.6, 11.03, 8.93], "O27": [5.15, 2.72, 3.49], "O28": [2.81, 7.47, 1.52], "O29": [5.91, 5.91, 10.99], "O30": [4.7, 3.52, 0.77], "O31": [2.58, 11.62, 3.25], "O32": [2.23, 10.15, 1.15], "O33": [3.21, 5.61, 11.14], "O34": [-0.2, 10.83, 5.17], "O35": [10.44, 7.26, 10.0], "O36": [5.66, 1.77, 10.92], "O37": [8.77, 8.61, 8.5], "O38": [7.02, 0.33, 2.56], "O39": [8.23, 7.01, 6.43], "O40": [6.8, 1.05, 5.56], "O41": [7.72, 5.67, 1.35], "O42": [0.64, 8.27, 0.5], "O43": [2.64, 7.86, 10.18], "O44": [11.5, 5.07, 9.98], "O45": [0.98, 8.96, 3.02], "O46": [5.12, 11.03, 4.19], "O47": [3.79, 7.74, 5.06], "O48": [10.28, 8.83, 6.35], "O49": [7.5, 3.05, 1.66], "O50": [4.28, 0.6, 1.42], "O51": [0.59, 4.91, 3.74], "O52": [8.47, 2.7, 8.61], "O53": [1.67, 10.47, 10.31], "O54": [1.19, 5.09, 0.95], "O55": [7.66, 9.38, 6.22], "O56": [7.71, 4.5, 6.45], "O57": [4.53, 4.56, 9.02], "O58": [5.95, 7.52, 7.99], "O59": [5.62, 3.04, 6.74], "O60": [8.12, 8.2, 10.94], "O61": [3.11, 2.89, 6.31], "O62": [2.38, 3.17, 2.58], "O63": [5.27, 5.6, 5.72], "O64": [3.52, 6.6, 7.83], "O65": [8.94, 9.84, 3.62], "O66": [9.41, 5.48, 8.22], "O67": [10.05, 5.34, 5.6], "O68": [1.21, 8.91, 8.28], "O69": [1.12, 7.1, 4.92], "O70": [1.86, 9.39, 5.95], "O71": [2.33, 3.05, 11.3], "O72": [10.15, 9.88, 10.37], "Si73": [9.38, 8.56, 10.0], "Si74": [1.81, 5.68, 4.46], "Si75": [3.42, 10.78, 2.12], "Si76": [9.24, 1.53, 9.41], "Si77": [8.89, 5.51, 6.68], "Si78": [2.78, 1.64, 7.34], "Si79": [8.79, 8.51, 6.91], "Si80": [10.12, 5.56, 3.99], "Si81": [6.32, 6.26, 0.89], "Si82": [6.64, 0.58, 10.47], "Si83": [10.74, 6.03, 8.91], "Si84": [1.71, 8.65, 1.64], "Si85": [10.19, 1.62, 4.61], "Si86": [8.52, 4.29, 1.71], "Si87": [2.29, 9.29, 9.44], "Si88": [1.38, 1.95, 2.82], "Si89": [8.92, 11.12, 2.53], "Si90": [6.65, 8.75, 11.36], "Zr91": [0.4, 3.31, -0.05], "Zr92": [5.95, 7.39, 5.97], "Zr93": [6.93, 10.21, 4.43], "Zr94": [1.34, 6.52, 11.27], "Zr95": [3.6, 9.84, 5.12], "Zr96": [5.77, 2.05, 1.76], "Zr97": [4.45, 6.58, 9.76], "Zr98": [10.69, 8.82, 4.27], "Zr99": [4.88, 1.88, 5.24], "Zr100": [4.35, 7.42, 3.09], "Zr101": [1.96, 7.36, 6.81], "Zr102": [3.2, 4.63, 1.51], "Zr103": [4.08, 3.05, 10.37], "Zr104": [0.37, 10.51, 7.14], "Zr105": [11.0, 0.06, 11.61], "Zr106": [4.13, 4.61, 6.97], "Zr107": [7.69, 2.56, 6.78], "Zr108": [5.52, 9.49, 8.31], "H109": [1.75, 1.01, 5.37]}}, "gap_in_hse06_ev": 5.65, "gap_in_r2scan_ev": 4.43, "levels": [{"charges": "+1/0", "above_valence_edge_in_hse06_ev": 4.7, "below_conduction_edge_in_hse06_ev": 0.95, "above_valence_edge_in_r2scan_ev": 3.87, "notes_on_hse06": ["Here a carrier lies mainly on the film's atoms beyond the defect's first neighbours at charge 0, in a trap that the film has anyway or that the defect made."]}, {"charges": "0/−1", "above_valence_edge_in_hse06_ev": 3.93, "below_conduction_edge_in_hse06_ev": 1.73, "above_valence_edge_in_r2scan_ev": 2.99, "notes_on_hse06": ["Here a carrier lies mainly on the film's atoms beyond the defect's first neighbours at charge 0, in a trap that the film has anyway or that the defect made."]}, {"charges": "+1/−1", "above_valence_edge_in_hse06_ev": 4.31, "below_conduction_edge_in_hse06_ev": 1.34, "above_valence_edge_in_r2scan_ev": 3.43}], "vertical_levels": [{"from_charge": "−1", "to_charge": "0", "above_valence_edge_in_hse06_ev": 0.49, "below_conduction_edge_in_hse06_ev": 5.16}], "states_in_hse06": [{"charge": "+1", "unpaired_electrons": 0, "carriers": "on or beside the defect", "lowest_of_the_charges_tried_at_fermi_levels": "below 4.31 eV", "formation_energy_in_hse06_ev": -3.53, "formation_energy_in_r2scan_ev": -2.74, "correction_included_in_hse06_ev": 0.16, "bonds_of_the_added_H": "O at 0.98 Å", "unpaired_electrons_tried_in_either_method": [0], "starts": {"HSE06": 1, "r²SCAN": 22}, "largest_force_ev_per_angstrom": 0.022, "relaxed_positions_of_atoms_that_moved_over_0.15_angstrom": {"O8": [6.05, 8.2, 4.23], "O13": [9.55, 2.58, 5.69], "O14": [3.83, 9.99, 9.0], "O17": [4.76, 9.17, 6.62], "O18": [3.3, 2.52, 8.45], "O33": [3.27, 5.48, 11.04], "O37": [8.64, 8.65, 8.57], "O42": [0.74, 8.13, 0.41], "O43": [2.78, 7.83, 10.11], "O45": [0.93, 8.79, 2.95], "O46": [5.17, 10.89, 4.34], "O48": [10.11, 8.93, 6.41], "O55": [7.41, 9.42, 6.38], "O57": [4.71, 4.64, 9.0], "O58": [5.99, 7.47, 8.13], "O61": [3.14, 2.85, 5.96], "O63": [5.21, 5.45, 5.78], "O64": [3.66, 6.59, 7.7], "O68": [1.53, 9.01, 8.17], "O70": [1.68, 9.35, 5.75], "O71": [2.25, 2.93, 11.08], "Si78": [2.73, 1.75, 7.15], "Si79": [8.64, 8.55, 6.97], "Si87": [2.46, 9.34, 9.49], "Zr92": [5.61, 7.3, 6.15], "Zr94": [1.42, 6.46, 11.12], "Zr97": [4.62, 6.6, 9.7], "Zr103": [4.02, 3.22, 10.36], "Zr106": [4.06, 4.46, 7.02], "H109": [-1.24, 3.25, 5.71]}}, {"charge": "0", "unpaired_electrons": 1, "carriers": "some trapped elsewhere in the film", "formation_energy_in_hse06_ev": 1.17, "formation_energy_in_r2scan_ev": 1.13, "bonds_of_the_added_H": "O at 0.96 Å", "atoms_with_most_spin": [{"atom": "Zr106", "spin": 0.38, "from_the_added_atom_angstrom": 2.7, "bonds": "O at 1.97, O at 2.10, O at 2.16, O at 2.18, O at 2.29, O at 2.33 Å"}, {"atom": "Zr99", "spin": 0.33, "from_the_added_atom_angstrom": 3.9, "bonds": "O at 1.94, O at 2.05, O at 2.08, O at 2.11, O at 2.18 Å"}], "other_minima": [{"uncorrected_energy_over_this_in_hse06_ev": 1.53, "unpaired_electrons": 1, "carriers": "on or beside the defect"}], "unpaired_electrons_tried_in_either_method": [1], "starts": {"HSE06": 2, "r²SCAN": 25}, "largest_force_ev_per_angstrom": 0.011, "relaxed_positions_of_atoms_that_moved_over_0.15_angstrom": {"O11": [3.36, 0.98, 6.21], "O16": [1.27, 0.86, 7.73], "O17": [5.04, 9.56, 6.4], "O18": [3.67, 1.61, 8.87], "O58": [6.02, 7.68, 7.97], "O61": [2.44, 3.21, 7.37], "O71": [2.28, 2.95, 11.07], "Si78": [2.7, 1.57, 7.6], "Zr92": [5.83, 7.55, 5.99], "Zr95": [3.55, 9.99, 5.13], "Zr99": [4.97, 1.99, 5.14], "H109": [1.76, 3.51, 6.76]}}, {"charge": "−1", "unpaired_electrons": 0, "lowest_of_the_charges_tried_at_fermi_levels": "above 4.31 eV", "formation_energy_in_hse06_ev": 5.1, "formation_energy_in_r2scan_ev": 4.12, "correction_included_in_hse06_ev": 0.11, "bonds_of_the_added_H": "Zr at 1.88, Zr at 2.10 Å", "other_minima": [{"uncorrected_energy_over_this_in_hse06_ev": 0.28, "unpaired_electrons": 0}], "unpaired_electrons_tried_in_either_method": [0], "starts": {"HSE06": 2, "r²SCAN": 16}, "largest_force_ev_per_angstrom": 0.015, "relaxed_positions_of_atoms_that_moved_over_0.15_angstrom": {"O3": [0.76, 6.38, 8.0], "O6": [3.68, 9.39, 3.1], "O8": [6.0, 8.19, 4.27], "O11": [3.91, 0.51, 6.77], "O12": [2.39, 5.17, 5.98], "O14": [3.81, 10.12, 9.17], "O16": [1.42, 1.2, 7.7], "O17": [4.45, 9.05, 6.74], "O18": [3.5, 2.58, 8.55], "O21": [9.9, 0.48, 8.18], "O26": [6.6, 11.18, 8.88], "O27": [5.17, 2.54, 3.46], "O33": [3.28, 5.47, 11.02], "O37": [8.6, 8.66, 8.56], "O39": [8.0, 7.05, 6.47], "O42": [0.75, 8.07, 0.39], "O43": [2.78, 7.84, 10.07], "O45": [0.9, 8.75, 2.94], "O46": [5.1, 10.86, 4.43], "O47": [3.59, 7.62, 5.08], "O48": [9.94, 8.88, 6.32], "O50": [4.33, 0.45, 1.46], "O52": [8.61, 2.68, 8.49], "O53": [1.57, 10.33, 10.39], "O55": [7.21, 9.39, 6.45], "O57": [4.83, 4.69, 9.02], "O58": [5.92, 7.56, 8.18], "O61": [3.18, 2.74, 6.07], "O62": [2.32, 3.2, 2.44], "O63": [5.22, 5.46, 5.78], "O64": [3.69, 6.51, 7.7], "O67": [9.93, 5.44, 5.57], "O68": [1.63, 9.07, 8.1], "O69": [1.02, 6.89, 5.01], "O70": [1.5, 9.1, 5.71], "O71": [2.29, 2.98, 11.09], "Si74": [1.77, 5.51, 4.53], "Si76": [9.35, 1.51, 9.3], "Si77": [8.76, 5.59, 6.64], "Si79": [8.51, 8.55, 6.96], "Si87": [2.44, 9.36, 9.5], "Zr92": [5.52, 7.31, 6.19], "Zr94": [1.42, 6.44, 11.06], "Zr95": [3.41, 9.92, 5.26], "Zr97": [4.65, 6.65, 9.68], "Zr98": [10.77, 8.76, 4.38], "Zr103": [4.1, 3.31, 10.42], "Zr104": [0.62, 10.62, 7.0], "Zr106": [4.14, 4.42, 7.05], "H109": [1.85, 0.25, 5.69]}}]}